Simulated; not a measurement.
{"formula": "Ta3RuRh2", "space_group": "Imma", "property": "Bader charges", "method": {"name": "r²SCAN, with Bader's analysis of the density", "program": "our DFT code", "known_error": "In our tests on over 100 crystals, our DFT code's and VASP's mean charges of an element differed by 0.01 e in the median, and by about 0.3 e at most, in perchlorates, where our DFT code's match a calculation with all the electrons."}, "notes": ["Sites are numbered by element in the order of the structure's list, and are given only where an element's atoms differ by 0.05 e or more.", "A Bader charge is not an oxidation state: in a salt it's usually smaller, and in an alloy it also counts how the atoms share the space.", "Our own script averages the atoms' charges, and gives any maximum of the density on a bond between two like atoms of a non-metal or metalloid to those atoms.", "Electrons between the atoms, as in an electride, count as an atom's unless the density has a maximum there.", "The values leave out spin–orbit coupling."], "values": {"mean_charges_e": {"Ta": 1.12, "Ru": -1.15, "Rh": -1.11}, "charges_of_unlike_sites_e": {"Rh1": -1.16, "Rh2": -1.06}, "mean_basin_volumes_Å3": {"Ta": 13.7, "Ru": 17.7, "Rh": 17.6}}, "structure": {"cell": {"a": 4.128, "b": 7.391, "c": 12.34}, "sites": [["Ta", "4a", 0, 0, 0], ["Ta", "8h", 0, 0.0086, 0.3322], ["Ru", "4e", 0, 0.25, 0.1615], ["Rh", "4e", 0, 0.25, 0.5076], ["Rh", "4e", 0, 0.25, 0.8309]], "relaxed_in": "r²SCAN", "starting_structure": "a calculated one from the Alexandria database"}, "ground_state": {"method": "r²SCAN", "program": "our DFT code", "energy_above_hull_meV_per_atom": 65, "magnetic_order": "none"}, "run_times": {"this_property": ["Our DFT code, r²SCAN single point with Bader charges (12 atoms, 480 k-points): 22 s on 16 vCPUs (Intel Xeon)."]}}